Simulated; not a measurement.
{"title": "Dissociative adsorption, on bare Ta(110): RuO₄ dissociates at its bond to O", "sort": "dissociative adsorption", "process": "Steps of this sort occur in chemical vapour and atomic layer deposition. These molecules and this surface are one of many combinations that were calculated for comparison, and need not be a working process.", "equation": "RuO₄ → RuO₃* + O*", "notation": "A star marks what is bound to the surface.", "surface": "bare Ta(110)", "molecules": ["RuO₄, ruthenium tetroxide"], "series": [{"series": "on several surfaces: RuO₄ dissociates at its bond to O", "what_changes": "the surface", "here": "bare Ta(110)"}], "method": {"slab": "The slab was cut from the bulk crystal, with 4 atomic layers. The lowest 2 are held at the bulk's places. The cell has r²SCAN+rVV10's own lattice constants. For this record DFT relaxed all but the 32 held atoms of the slab's 64 (Ta₆₄), in a periodic cell of 11.41 by 11.41 Å at 109° (1.23 nm²) that is 25 Å high.", "dft": "Plane-wave PAW DFT in our DFT code, with a cutoff of 540 eV (around which the plane waves fade out), a 3×3 mesh of k-points shifted from Γ by 0.5 and 0.5 of a step, Gaussian smearing of 0.2 eV and a dipole correction. Each gas is one molecule in a box, at the same cutoff. Structures were converged on r²SCAN+rVV10's own forces, to 0.03 eV/Å unless a doubt says otherwise, by our optimiser, in which a learned potential only chooses the next point. Each energy is then a single point with a search for lower electronic states, magnetic ones included. The values in rev-vdW-DF2 and RPBE are such single points on r²SCAN+rVV10's structures, and not those methods' own minima or saddles. RPBE has no dispersion term, so can put a state that dispersion binds, as it does a large adsorbed molecule, far too high.", "search": "Paths were searched with the potential PET-MAD (PET-MAD-S 1.6, learned from r²SCAN without spin), with D3(BJ) added. From 8 choices of reacting atoms it relaxed 214 poses with the bonds half made, tried to climb from 33 of them to saddles, and drove the bonds from 20 other starts, and found 18 paths, repeats included. The choices were of these sorts: over one Ta atom; with the molecule's Ru brought to a Ta atom bonded to ten Ta, and its O to a Ta atom bonded to ten Ta; with only the ligand brought to a Ta atom bonded to ten Ta. A second learned potential made 154 further searches for saddles and relaxed 200 poses of the adsorbed gas. One of the lowest paths was then tried in DFT. A lower path, or another reaction altogether, may exist. Any barrier between the gas and the path's start wasn't searched for in DFT.", "zero_point_terms": "They are harmonic, from the vibrations of 6 atoms at and around the reacting bonds, with all the others held. Each is for r²SCAN+rVV10's own states, and needn't suit a method whose value is between others.", "warnings": "The optimiser's points go through the program's interface for dynamics, which can warn of a trajectory's energy whenever the search jumps to an unrelated structure. A real change of electronic state at a given structure shows against its single point, and is then listed as a doubt."}, "known_errors": ["This sort of step missed our check against measurements. Against 10 barriers from the gas to the dissociation of H₂, CH₄ and NH₃ on elemental metals, derived from experiments, r²SCAN+rVV10 was off by 0.34 eV on average (55% of their mean size), and too low in 9. Of 24 differences over 0.3 eV between those cases, r²SCAN+rVV10 had the right sign in 24, and was off by 0.26 eV (35%) on average. Most of the references are for a rigid face, where ours relaxes. That of H₂ on Ru is on the way in from the gas, where ours is a later saddle. No precursor was checked.", "In 97 random steps of this kind, searched with one potential, a second search with twice the tries found a path more than 0.1 eV lower, or one with no barrier, in 16, where barriers averaged 0.9 eV. Three slower ones hadn't ended, and neither search can find a mechanism that wasn't among its routes.", "On our structures, mostly of non-metals, VASP's single points repeated 133 of r²SCAN+rVV10's barriers to 0.008 eV on average (1% of their mean size), and 159 reaction energies to 0.012 eV (1%). A finer k-mesh moved such values by under 0.01 eV on average (under 1%), and by 0.17 eV at most.", "Energies are electronic ones, extrapolated to no smearing, with no zero-point, thermal or entropy terms and no spin–orbit coupling. They hold for this slab and coverage, and the slab's size wasn't varied for this case."], "doubts": ["Some of these results are doubtful; see the notes after them."], "reacting_bonds": {"site_and_mechanism": "over one Ta atom", "bonds_to_break": ["Ru65–O66"], "pairs_that_the_search_drew_together": ["Ru65–Ta50", "O66–Ta50"]}, "outcome": "No saddle was found, and the barrier is unknown. It's probably small, as the path reached the product from a minimum with no clear hump.", "values": [{"quantity": "barrier", "definition": "No saddle was found, in r²SCAN+rVV10. The other methods didn't test that.", "eV": null}, {"quantity": "reaction energy, with further reactions", "definition": "The energy of the path's end less that of the reactants apart. It's negative where the step releases energy. The product is the minimum in which this path ends, and may not be the lowest. It isn't that of the equation as written, since other bonds have changed too (in the path's end, Ta49–O68, Ta50–O68, Ta50–O69, Ta51–O69, Ta54–Ru65, Ta54–O68, Ta55–Ru65, Ta55–O69 and 5 more formed, and Ru65–O67, Ru65–O68 and Ru65–O69 parted).", "eV": {"r²SCAN+rVV10": -18.53, "rev-vdW-DF2": -16.57, "RPBE": -14.71}, "agreement": "The slab's 2 methods with dispersion agree on the sign, and span 1.96 eV, or 11% of r²SCAN+rVV10's value. RPBE, without dispersion, has the same sign as r²SCAN+rVV10.", "zero_point_term_to_add_eV": {"r²SCAN+rVV10": 0.0}}], "notes": ["DFT's first path began at -10.39 eV from the reactants apart in r²SCAN+rVV10, had no saddle, and left the barrier unknown. It then tried the proposed paths that have saddles. That gave a path whose saddles and end reach -15.12 eV, and whose last energy, with any further reactions, is -15.12 eV. It was less sound or not clearly better, so this record gives the first. The first's last energy is -18.53 eV."], "states": {"about": "All of these are r²SCAN+rVV10's, unless a key names another method. An atom's number is its place in the cell, and a bonded neighbour is any atom within about 1.3 times the sum of the covalent radii, which at a saddle can be a mere contact. Energies count from the surface before the step, with any arriving gas far away. Where a molecule has no bound empty level, its LUMO is a state of its box. A d band's centre is taken from 10 eV below the Fermi level to 5 eV above. The dipole is the whole cell's, and is positive where its positive end is on top.", "in_order": [{"state": "the surface before the step", "is": "a minimum", "bonded_neighbours_Å": {"Ta50": "10 Ta at 2.78 to 3.30"}, "bader_charges_e": {"Ta50": -0.13}, "work_function_eV": 4.98, "d_band_centres_from_the_fermi_level_eV": {"Ta50": 0.65}, "dipole_e_Å": 0.04}, {"state": "the arriving gas", "is": "a molecule of RuO₄", "lengths_Å": {"Ru65–O66": 1.68}, "bonded_neighbours_Å": {"Ru65": "O69 1.68, O66 1.68, O68 1.68, O67 1.68", "O66": "Ru65 1.68"}, "bader_charges_e": {"Ru65": 2.42, "O66": -0.61}, "homo_lumo_gap_eV": {"r²SCAN+rVV10": 3.5}}, {"state": "the path's start", "is": "a minimum", "energy_eV": -10.39, "lengths_Å": {"Ru65–O66": 2.13, "Ru65–Ta50": 2.79, "O66–Ta50": 2.11}, "bonded_neighbours_Å": {"Ta50": "O68 2.10, O66 2.11, O69 2.11, 10 Ta at 2.75 to 3.20, Ru65 2.79", "Ru65": "O67 1.65, O68 2.12, O69 2.13, O66 2.13, Ta50 2.79", "O66": "Ta50 2.11, Ta62 2.12, Ta61 2.16, Ru65 2.13"}, "bader_charges_e": {"Ta50": 0.89, "Ru65": 1.39, "O66": -1.26, "sum over the atoms from the gas": -3.04}, "work_function_eV": 5.04, "dipole_e_Å": -0.01, "other_bonds_since_the_reactants": "Ta49–O68, Ta50–O68, Ta50–O69, Ta51–O69, Ta54–O68, Ta55–O69, Ta61–O66 and Ta62–O66 formed, and Ru65–O68 and Ru65–O69 lengthened by over a fifth"}, {"state": "the path's end", "is": "a minimum", "energy_eV": -18.53, "lengths_Å": {"Ru65–O66": 5.83, "Ru65–Ta50": 4.37, "O66–Ta50": 2.06}, "bonded_neighbours_Å": {"Ta50": "O69 1.99, O68 2.06, O66 2.06, 10 Ta at 2.85 to 3.54", "Ru65": "Ta59 2.41, Ta54 2.42, Ta55 2.70, Ta58 2.82", "O66": "Ta62 2.01, Ta61 2.05, Ta50 2.06"}, "bader_charges_e": {"Ta50": 1.22, "Ru65": -0.98, "O66": -1.26, "sum over the atoms from the gas": -6.02}, "work_function_eV": 4.51, "dipole_e_Å": 0.34, "other_bonds_since_the_reactants": "Ta49–O68, Ta50–O68, Ta50–O69, Ta51–O69, Ta54–Ru65, Ta54–O68, Ta55–Ru65, Ta55–O69 and 7 more formed, and Ru65–O67, Ru65–O68 and Ru65–O69 parted"}]}, "structures": {"about": "Positions in Å of the reacting groups and the atoms that hold them, with the vacuum along +z. The slab is periodic in its plane, so two bonded atoms may be printed a cell apart. The minima and saddles are r²SCAN+rVV10's.", "the path's start": "Ta49 3.88 5.41 12.96; Ta50 2.77 8.12 12.75; Ta51 1.75 10.87 12.96; Ta54 5.70 7.98 12.96; Ta55 4.64 10.67 13.00; Ta58 8.50 8.06 12.93; Ta59 7.52 10.72 12.90; Ta61 0.99 5.51 13.00; Ta62 11.25 8.17 12.96; Ta63 10.34 10.84 12.93; Ru65 2.78 8.12 15.53; O66 1.39 7.31 14.13; O67 2.61 8.24 17.17; O68 4.07 7.21 14.12; O69 3.08 9.69 14.13", "the path's end": "Ta49 3.89 5.40 12.93; Ta50 2.69 8.23 13.07; Ta51 1.69 11.03 12.94; Ta54 5.61 8.02 12.98; Ta55 4.64 10.72 13.07; Ta58 8.46 8.12 13.06; Ta59 7.55 10.86 12.78; Ta61 0.98 5.35 12.94; Ta62 11.26 7.97 13.12; Ta63 10.34 10.77 12.98; Ru65 6.57 9.57 14.57; O66 1.36 7.02 14.07; O67 10.00 9.11 14.13; O68 4.10 7.07 14.03; O69 3.02 9.93 14.06"}, "notes_on_the_results": {"doubts": ["The path's start is a minimum at -10.39 eV in r²SCAN+rVV10, in which Ru65–O66 lengthened by over a fifth already. No saddle was located for that, and the path covers only the way on from there.", "By the path's start, Ta49–O68, Ta50–O68, Ta50–O69, Ta51–O69, Ta54–O68 and Ta55–O69 formed, and Ru65–O68 and Ru65–O69 lengthened by over a fifth too. The equation doesn't show that, and the energies include it.", "By the path's end, Ta54–Ru65, Ta55–Ru65, Ta58–Ru65, Ta58–O67, Ta59–Ru65, Ta62–O67 and Ta63–O67 formed, and Ru65–O67 parted too. The equation doesn't show that, and the energies include it.", "One of the potential's lowest adsorbed complexes reacted as DFT relaxed it, by this step or another, so there may be a way with no barrier, or a deeper well before the saddle."]}, "run_times": ["search for the step's paths with the learned potential PET-MAD and D3(BJ) (69 atoms): 1,391 s on 16 vCPUs (AMD EPYC).", "first guesses at the step's saddles with the learned potential PET-MAD and D3(BJ) (69 atoms): 160 s on 16 vCPUs (AMD EPYC).", "searches for saddles and their ends with a learned potential, and not DFT, 3 runs (69 atoms): 29 to 117 s each on one shared H100.", "turning groups about their bonds, with no energies: 1 s on 4 vCPUs (AMD EPYC).", "relaxations with a learned potential, and not DFT, 2 runs (69 atoms): 88 to 112 s each on one shared H100.", "checks of the proposed structures with the learned potential PET-MAD and D3(BJ), 2 runs (69 atoms): 19 to 85 s each on 8 vCPUs (AMD EPYC).", "r²SCAN+rVV10 relaxation in our DFT code, with the learned potential PET-MAD choosing the steps, 7 runs (64 to 69 atoms): 301 to 6,407 s each on 16 vCPUs (AMD EPYC, Intel Xeon).", "r²SCAN+rVV10 single point in our DFT code, with a search for lower electronic states, 11 runs (64 to 69 atoms): 1,685 to 3,230 s each on 16 vCPUs (AMD EPYC, AMD EPYC 9755, Intel Xeon).", "r²SCAN+rVV10 relaxation of a molecule in our DFT code, with the learned potential PET-MAD choosing the steps (5 atoms): 27 s on 8 vCPUs (AMD EPYC).", "r²SCAN+rVV10 single point of a molecule in our DFT code, with a search for lower electronic states (5 atoms): 46 s on 8 vCPUs (AMD EPYC).", "r²SCAN+rVV10 search for saddles and their ends in our DFT code, with the learned potential PET-MAD choosing the steps, 2 runs (69 atoms): 41,985 to 54,202 s each on 16 vCPUs (Intel Xeon).", "search for the lowest product with the learned potential PET-MAD and D3(BJ) (69 atoms): 225 s on 16 vCPUs (Intel Xeon).", "rev-vdW-DF2 single point of a molecule in our DFT code, with a search for lower electronic states (5 atoms): 16 s on 8 vCPUs (AMD EPYC).", "RPBE single point of a molecule in our DFT code, with a search for lower electronic states (5 atoms): 10 s on 8 vCPUs (AMD EPYC).", "rev-vdW-DF2 single point in our DFT code, with a search for lower electronic states (64 atoms): 1,122 s on 16 vCPUs (Intel Xeon).", "RPBE single point in our DFT code, with a search for lower electronic states (64 atoms): 662 s on 16 vCPUs (AMD EPYC).", "rev-vdW-DF2 single points on 2 structures in our DFT code, with a search for lower electronic states, 2 runs (69 atoms): 2,356 to 2,574 s each on 16 vCPUs (Intel Xeon).", "RPBE single points on 2 structures in our DFT code, with a search for lower electronic states (69 atoms): 1,501 s on 16 vCPUs (AMD EPYC).", "r²SCAN+rVV10 force constants by finite differences in our DFT code, 5 runs (64 to 69 atoms): 979 to 8,787 s each on 16 vCPUs (AMD EPYC, Intel Xeon).", "r²SCAN+rVV10 force constants by finite differences in our DFT code (5 atoms): 113 s on 8 vCPUs (AMD EPYC).", "a run of our DFT code that needed more memory (69 atoms): 2,566 s on 16 vCPUs (Intel Xeon).", "RPBE single points on 2 structures in our DFT code, with a search for lower electronic states (69 atoms): 1,142 s on 32 vCPUs (AMD EPYC)."]}